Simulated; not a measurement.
{"formula": "Rb2K2Au2O", "space_group": "Immm", "property": "relaxed structure and formation energy", "method": {"name": "r²SCAN", "program": "our DFT code", "known_error": "On alloys and other crystals with few anions or none in our tests, it missed measured formation enthalpies by 0.05 eV per atom and volumes by 1.5% on average. Its competing phases and elements may have used any of our builds. Put on one zero, their energies agreed within 0.13 meV per atom in nine of ten, but about one magnetic run in fifty ended in another state."}, "notes": ["A learned potential took the relaxation's first steps, and DFT finished it. No distortion of lower symmetry was looked for, except any that an order of spins or orbitals brings, so the crystal may be unstable against one.", "The values with spin–orbit coupling rest on a further run, with no atom moved. All the others leave it out. In our tests on six compounds, our DFT code and VASP differed by 0.01 eV per atom on average in the coupling's effect on the formation energy.", "The hull is built from a list of measured and predicted phases of these elements, in the same method. Most of those were relaxed by a learned potential and then loosely by DFT, which in a few left the potential's cell as it was.", "In our tests the cohesive energies of 22 transition metals missed by 0.4 eV per atom on average, and a compound carries its elements' errors in proportion.", "The formation energy is relative to bcc Rb, bcc K, fcc Au and O₂ molecules.", "Our list of phases has no other structure of this formula, so none was compared.", "In an intermetallic compound, boride, carbide or silicide of a transition metal, the gap in r²SCAN can be too wide as well as too narrow."], "values": {"formation_energy_eV_per_atom": -0.623, "energy_above_hull_meV_per_atom": 64, "cohesive_energy_eV_per_atom": 2.46, "band_gap_eV": 0.98, "gap_is_direct": false, "least_direct_gap_eV": 1.18, "density_g_per_cm3": 4.84, "volume_Å3_per_atom": 32.31, "magnetic_order": "none", "formation_energy_with_spin_orbit_eV_per_atom": -0.585, "band_gap_with_spin_orbit_eV": 0.94, "least_direct_gap_with_spin_orbit_eV": 1.14, "dimensions_of_bonding": 3, "is_polar": false, "nearest_neighbours_Å": {"K–O": 2.54, "Rb–O": 2.8, "K–Au": 3.28}, "neighbours": {"Rb": "2 O at 2.80 Å (99° apart), 2 Rb at 3.59 and 3.64 Å and 4 Au at 3.61 Å", "K": "1 O at 2.54 Å and 4 Au (2 at 3.28 and 2 at 3.63 Å)", "Au": "4 K (2 at 3.28 and 2 at 3.63 Å) and 4 Rb at 3.61 Å", "O": "2 K at 2.54 Å (180° apart) and 4 Rb at 2.80 Å [OK₂Rb₄ octahedron, angles 81 to 99°]"}, "shortest_distances_of_other_pairs_Å": {"Rb–K": 3.78}, "lowest_mixture_of_other_formulas": [{"formula": "RbAu", "space_group": "Cmcm", "share_of_atoms": 0.571, "formation_energy_eV_per_atom": -0.326, "structure_is_from": "Alexandria"}, {"formula": "K2O", "space_group": "Fm-3m", "share_of_atoms": 0.429, "formation_energy_eV_per_atom": -1.167, "structure_is_from": "the Materials Project"}], "energy_above_that_mixture_meV_per_atom": 64}, "structure": {"cell": {"a": 4.255, "b": 7.237, "c": 14.688}, "sites": [["Rb", "4g", 0, 0.2483, 0], ["K", "4i", 0, 0, 0.3269], ["Au", "4j", 0.5, 0, 0.1569], ["O", "2c", 0.5, 0.5, 0]], "relaxed_in": "r²SCAN", "before_relaxation": {"source": "a calculated one from the Alexandria database", "space_group": "Immm", "cell": {"a": 4.348, "b": 7.468, "c": 14.921}, "sites": [["Rb", "4g", 0, 0.2525, 0], ["K", "4i", 0, 0, 0.327], ["Au", "4j", 0.5, 0, 0.1577], ["O", "2c", 0.5, 0.5, 0]]}}, "notes_on_the_results": {"notes": ["The RbAu in the mixture lies 24 meV per atom below a measured form, which is in space group Pm-3m (COD 1517938).", "No moments survive from a start with parallel spins.", "The band gap is indirect, from the zone-boundary point k = (0.5, 0, 0.5) to a point near k = (0, 0.36, 1). The least direct gap lies at a point near k = (0, 0.36, 1). Here k is in the reciprocal axes of the conventional cell."]}, "run_times": {"relaxation_and_ground_state": ["The learned potential PET-MAD, first guess at the structure, which DFT may not use (7 atoms): 6 s on 4 vCPUs (AMD EPYC).", "Our DFT code, r²SCAN single point, 3 runs (7 atoms): from 7 s (48 k-points) to 15 s (48 k-points, spin-polarised) on 4 vCPUs (Intel Xeon), summing to 35 s.", "Our DFT code, r²SCAN relaxation (7 atoms, 48 k-points, 5 steps): 15 s on 4 vCPUs (Intel Xeon).", "Our DFT code, r²SCAN single point with band energies, 2 runs (7 atoms, 120 k-points): 13 s (bands at 22 k-points) and 20 s (bands at 117 k-points) on 4 vCPUs (Intel Xeon).", "Our DFT code, r²SCAN+SOC single point with band energies (7 atoms, 48 k-points, bands at 12 k-points): 28 s on 4 vCPUs (Intel Xeon).", "Together these used 7.8 vCPU-minutes."]}}